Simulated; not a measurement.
{"film": "Co", "face": "Co(0001)", "precursor": "Co(iPr-amd)2", "co_reactants": ["H2O"], "abbreviations": {"HiPr-amd": "N,N'-diisopropylacetamidine, C8H18N2", "iPr-amd": "N,N'-diisopropylacetamidinate, C8H17N2"}, "about": "A calculated cycle of thermal atomic layer deposition (ALD), in growth on one face of the film itself, so it says nothing of nucleation on another material. Its values are calculated, and use a measurement only where they say so. The precursor and the process may never have been tried, and volatility wasn't calculated. * marks an adsorbed species, (g) a gas and (s) a solid. Formulas show which atoms are joined, and no multiple bonds.", "caveat": "In rev-vdW-DF2's tests of this slab with Cl, CO and an adatom, a finer k-mesh than the energies' moved an energy of adsorption by up to 0.02 eV (1.2%), a wider cell (where the site was the same) by 0.01 eV (0.7%), and more held layers by 0.02 eV (0.9%), where the percentages are of those energies' mean size. r²SCAN+rVV10 makes the clean slab a stronger magnet than rev-vdW-DF2 does (1.80 μB an atom against 1.67), and can stand apart on it: counted from CH₄ and H₂, it puts a C atom 0.67 eV higher, against at most 0.13 on the pure metals without spin.", "series": ["Thermal ALD on Co(0001) with H2O, in which the metal's precursor changes", "Thermal ALD on Co(0001) from Co(iPr-amd)2, in which the co-reactant changes", "Thermal ALD from Co(iPr-amd)2 and H2O, in which the film or its face changes"], "conditions": "Co(iPr-amd)2 at 10 Pa for 2 s, then H2O at 100 Pa for 10 s, each followed by 5 s in vacuum.", "method": {"slab": "The slab was cut from the crystal at rev-vdW-DF2's lattice (a = 2.478, c = 4.003 Å), and is 6.0 Å thick, with its lowest 50% of atoms held. It's a magnet in rev-vdW-DF2, with up to 1.7 μB on an atom, and the learned potentials that proposed its structures take no spin.", "dft": "Plane-wave PAW DFT in our DFT code. Each adsorbed fragment and each step was calculated alone on a slab about 11 to 14 Å wide. Learned potentials proposed poses and paths, and rev-vdW-DF2 gave the structures and the adsorbates' harmonic vibrations. r²SCAN+rVV10, optB88-vdW and RPBE are single points on those. optB88-vdW is close kin to rev-vdW-DF2, so their agreement shows little. RPBE has no dispersion, and can leave a molecule unbound on those structures, which acts as a false barrier to its landing, so its kinetics means little for bulky precursors.", "network": "The steps were listed by rule: the loss of each ligand, the scissions of small fragments, chosen transfers of H and of ligands, and the ways to volatile products. A step outside that list may be faster. A metal complex or silane that any of our cycles doses is taken only in the pose in which it lands, even where a step makes it on the face. Some have a form that is lower by 0.2 to about 2 eV, so such a step can be far too slow. A larger ligand breaks down only by the one or two routes that a rough search with the learned potential PET-MAD found easiest, and takes H in one order. That choice matters: for one Ru precursor, adding other cycles' carbon fragments cut the growth 7 to 600 times, and the precursor's own deposition thousands of times.", "rates": "Harmonic transition-state theory, on the adsorbates' own modes less a saddle's lowest, with those under 50 cm⁻¹ raised to that, and ideal gases with their full entropy. There's no tunnelling, and equivalent paths count once. Diffusion and a molecule's landing in its adsorbed state are assumed to have no barrier. An atom joins or leaves a solid, with no barrier, as a bare adatom. On a flat face a lone one usually lies well above the solid, so the last ligand may leave more easily at a real step or island. A metal atom can also do so with one of the face's O, as at a kink, and in a further run with one halogen. Either can give etching, which may or may not be real. Where DFT's layers of a compound film's own elements, or of Al or Zn, gather into islands, atoms also pass straight between those and the solids, which can speed etching as well as growth, though a step's values are a lone adatom's. Other atoms first have to leave theirs.", "simulation": "Our own mean-field rate equations, with 15 sites a nm² and nothing fitted to measurements, ran from the clean face for up to 100 cycles. Residues can go on building up for thousands, so even a growth that isn't marked as still changing may later fall, or stop. By-products never return, one with a metal, Si or B but no C or H leaves no faster than its vapour pressure in that functional allows (where it isn't also a reactant, and the calculated solids and 100 Pa of O2 can make it up; RPBE's is often many powers of ten above the others', and can give false etching), and the face keeps its structure. In a cycle, residues stay on top and block the face, and a solid that their chemical potentials favour is only noted. The precursor was also run by itself, on the steps that all its cycles on this face share, and once more with its metal's carbides, nitrides, oxides and phosphides free to grow and one atomic layer of the film within reach. Any carbon of its own can also become graphite, with no barrier, in a third such run, and in no other. In those three its own O, and its N except on a nitride, are crowded as its other fragments are. No other solid has a surface of its own, so the model can miss the growth of an oxide that ends a real window. The cycles ended sooner only where they repeated exactly, or were very slow to integrate. Any others are marked as still changing if their deposit varied by over 5% plus 0.005 atoms a nm² in the last 30, unless they swing. A swing's mean can depend on the time steps. Bare foreign adatoms that are under 1e-20 a site name no solid, unless the face also holds islands of them, or bare carbon chains.", "crowding": "A fragment's binding weakens as in DFT's layers of it, or of one with the same two or more atoms other than H, and steeply beyond the densest, which a small cell can make too sharp for a large ligand. Any other, and NH3, is raised by the layer's spreading pressure times its van der Waals footprint, and if it's volatile by at most its binding. Any attraction in DFT's layers is left out, unless single atoms gather into islands. A gas with a calculated vapour pressure counts as volatile above 1e-4 Pa, a sharp switch that can itself start or stop the growth. Only this cycle's own layers lend their curves, so another cycle on this face may crowd the same fragment differently. A molecule that may lie on top of the layer takes almost no room, so one that evaporates slowly can pile up past a layer. A metal complex's saddle is raised as its reactants are, and any other by the mean of its two sides. There are no hydrogen bonds between unlike species, so NH3 and H2O are hindered too much. In 5678 of our rev-vdW-DF2 calculations of a fragment or a saddle in a layer of another, made after this rule was chosen, the mean rise was 0.52 eV, and 0.80 eV by this rule, whose mean error was 0.50 eV (77% of the rises' mean size). 40% of those layers were of O, CO, Cl or F, and 75% on pure metals. A full layer can jam, since a step's products need their whole size in it, which can give a false lack of growth. Growth can be very sensitive to those sizes: making one residue 7% smaller cut one cycle's a hundredfold, and giving fragments that differ only in H their own sizes, in place of one, moved some onsets by over 200 K, in several functionals alike. The model also assumes that H crowds only H, that bare metal atoms crowd only each other, that a co-reactant's own O, N, halogen, Si, B, Al or Zn species crowd only each other (but for O beside a halide or oxide precursor), and that all the rest crowd each other. In DFT's layers those groups do crowd each other. The assumption stands in for a real layer's defects and for reactions on top of it, so the groups' amounts can add up to more than a real face holds. One further run has a single group. Where a layer was calculated in two cells, and its lone fragment binds more strongly in the wider one than in the narrower, that gain is left out, as is any smaller repulsion."}, "checks_against_measurements": ["This model missed our pass mark against published processes (70% of each outcome right, and temperatures within 50 K, better than guessing their median and 75% in order). So did an earlier version, whose cases guided its changes. It ran at its own doses, on flat faces, and is fitted to no case, but wasn't built blind to any. Growth counted, self-limited or not, at any temperature that the paper tried, unless one foreign solid stayed favoured. The figures are rev-vdW-DF2's. Its new cases are too few for a pass. Of 6 processes that grew the metal, it grew it in 3, but all of those are just old cases with one more dose. In 6 that grew an oxide or a nitride, it grew no metal, but nothing else either. For 7 precursors, its temperatures of decomposition were a mean 219 K from the published ones (42% of the absolute temperature; +162 K with its sign), or 120 K (23%; +40 K) if their carbon can become graphite, against 85 K for guessing their median. Many of the published ones are only upper bounds, and one is disputed. On the old cases, which are no test of the changes, it grew the metal in 19 of the 24 that did (RPBE in 4, and rev-vdW-DF2 in 2 if every adsorbate crowds every other), and wrongly in 3 of the 11 that didn't. It was off by 78 K (16%; +58 K) in 18 lowest reported temperatures of growth, against 47 K for guessing, and by 267 K (50%; +255 K) in 8 of decomposition, or 126 K (24%; +37 K) with graphite, against 86 K. Temperatures outside 50 to 650 °C count as those ends, and without graphite 9 of the 15 precursors didn't decompose below 650 °C. Most of the processes that grew the metal burn the ligands of Ru, Rh or Ir, and none confirms the model's growth from a chloride, or of a silicide or an aluminide.", "The model also missed our pass mark on published processes for Co, Cu, Ni, Pt, W and four nitrides, with no silicide or aluminide among them. They were listed beforehand, but the model was then changed after runs on closely related cycles, and a few weren't calculated. In rev-vdW-DF2 it grew the metal in 13 of 15 that did (7 if every adsorbate crowds every other, and 4 in RPBE), though two of those were only a Cu precursor's own decomposition. The count stayed at 13 until more of nitrogen's steps were added, which made it 14, but that came after these results had been seen, so the gain is no test. It grew the metal in just 2 of 12 more that had been set aside as poorer tests. It grew a conducting nitride in 2 of 10 that did, and only from 450 °C. Of 28 that gave an oxide, another nitride or nothing, it wrongly grew the conductor in 11 (4 with that crowding), and nothing in 14. With O₂ or O₃ as the only co-reactant, all 12 processes of Co, Cu, Ni and W really gave oxides, but it gave the metal in 7. It was off by a mean 122 K (23% of the absolute temperature; +89 K with its sign) in 11 lowest reported temperatures of growth, most of all on the nitrides, against 79 K for guessing their median. In 11 temperatures of decomposition, many only bounds and none on Cu or Ni, it was off by 264 K (51%; +264 K), or 135 K (26%; +84 K) with graphite, against 66 K. Those figures count as 650 °C the 2 that didn't grow below that, and the 7 that didn't decompose (1 with graphite).", "Against the tabulated enthalpies of 26 whole reactions of 12 precursors (halides, carbonyls and RuO₄), for each molecule of precursor, the mean absolute error was 1.57 eV (47% of the mean size) in rev-vdW-DF2, 1.59 (47%) in r²SCAN+rVV10, 1.94 (57%) in optB88-vdW and 1.76 (52%) in RPBE. Every one was too far uphill in every method, so the methods' spread doesn't show this error. VASP repeated three of them in all but RPBE, and was a further 0.05 to 0.36 eV uphill (2% to 13% of the error). In rev-vdW-DF2, 93 differences between them of over 0.3 eV (5.1 on average) were 15% off, and 95% had the right sign. So rev-vdW-DF2 missed our pass mark (0.5 eV and 15%). For 3 that burn two precursors' ligands, the mean absolute error was 5.53 eV (8.9% of the mean size) in rev-vdW-DF2, 4.46 (7.1%) in r²SCAN+rVV10, 5.67 (9.1%) in optB88-vdW and 4.88 (7.8%) in RPBE. So rev-vdW-DF2 missed our pass mark (the same).", "Against 15 barriers of small molecules on Ru, Rh, Ir and NiAl, derived from measurements (three are those of functionals that match molecular beams, one of them RPBE), the mean absolute error was 0.41 eV (46% of the mean size) in rev-vdW-DF2, 0.50 (55%) in r²SCAN+rVV10, 0.35 (39%) in optB88-vdW and 0.16 (18%) in RPBE. On average rev-vdW-DF2 put the 7 from the gas 0.56 eV (77%) too low, the 5 splittings on the surface 0.29 eV (31%) too low and the 3 recombinations 0.28 eV (22%) too high. In rev-vdW-DF2, 29 differences between them of over 0.2 eV (0.87 on average) were 58% off, and 86% had the right sign. So rev-vdW-DF2 missed our pass mark (0.2 eV and 25%, with differences under 50% off and 85% right in sign). RPBE met it. Trends between faces are barely tested. No measured case had a halogen, a precursor or a large ligand, or was on Mo or a silicide.", "Against 9 binding energies of H, O and small molecules on Ru, Rh and Ir, derived from measurements, the mean absolute error was 0.33 eV (29% of the mean size) in rev-vdW-DF2, 0.49 (43%) in r²SCAN+rVV10, 0.33 (29%) in optB88-vdW and 0.29 (25%) in RPBE. In rev-vdW-DF2, all of them were too strong. RPBE's error is mostly that of NH₃ and two alkanes, which it binds too weakly or not at all. In rev-vdW-DF2, 7 differences between them of over 0.2 eV (0.61 on average) were 25% off, and 100% had the right sign. So rev-vdW-DF2 missed our pass mark (0.2 eV and 25%, with differences under 50% off and 85% right in sign). Trends between faces are barely tested. No measured case had a halogen, a precursor or a large ligand, or was on Mo or a compound."], "this_network": {"fragments": 80, "steps": {"with a saddle": 123, "with no saddle on their lowest proposed path": 2, "with an estimated top": 1, "left out for want of a value": 1}, "layers": 17, "left_out": ["CH3NH2* → CH3* + NH2*"]}, "how_steps_are_given": "Each functional's list is the reaction energy and the barrier (electronic, in eV), and log10 of the rate constant per second at 200, 300 and 400 °C. All are for the bare face, and count from reactants that lie apart, so crowding changes them. A rate is the constant times each reactant's coverage, and a landing's is for one site at its dose's pressure. The bonds and the prefactor are rev-vdW-DF2's, and the prefactor goes with the electronic barrier at 300 °C. The lists of fastest steps rank only scissions, chosen transfers and desorption, and not additions or most other reverse steps, which may be faster.", "cycle": {"simulation": "rev-vdW-DF2's at 375 °C", "outcome": "self-limited growth", "its last cycle's balance for each Co atom, to two figures, without traces but with side reactions, which an endless supply of gas can make huge": "Co(iPr-amd)2(g) + 22 H2O(g) → Co(s) + 0.092 CH3CN(g) + 11 CO2(g) + 3.9 HCN(g) + 1.3 CO(g) + 37 H2(g)", "route": "One closed route along that cycle's net flows, for one unit of Co. Others run beside it, so its net reaction needn't be the balance.", "net": {"reaction": "Co(iPr-amd)2(g) + 24 H2O(g) → Co(s) + 12 CO2(g) + 4 HCN(g) + 39 H2(g)", "electronic energy, and free energy at 200, 300 and 400 °C with each gas at 1 bar, in eV": {"rev-vdW-DF2": [21.38, -3.14, -6.67, -10.31], "r²SCAN+rVV10": [25.66, 1.15, -2.39, -6.03], "optB88-vdW": [19.96, -4.55, -8.09, -11.73], "RPBE": [18.59, -5.92, -9.46, -13.1]}, "agreement": "The functionals agree on the sign at 300 °C, where they differ by up to 7.07 eV, or 106% of its mean size.", "by_other_methods": {"about": "Enthalpy at 298 K, partly from measurement. The gases and the solid's free atoms are in each method, in Gaussians, with rev-vdW-DF2's vibrations. The atoms condense by their elements' measured enthalpies of sublimation (CRC Handbook, 2000), and a compound forms from its elements in rev-vdW-DF2. It has no spin–orbit coupling, whose lowering of a heavy atom would put deposition further downhill. No rate or simulation uses it. Against the tabulated enthalpies of 12 reductions of gaseous halides and oxides by H₂, the mean absolute error was 0.46 eV (20% of the mean size) in ωB97M-V, 0.55 (23%) in ωB97M(2) and 0.35 (15%) in CCSD(T). So ωB97M-V missed our pass mark (0.5 eV and 15%). On the 26 reactions by which the slabs' methods were checked, the mean absolute error was 0.72 eV (21% of the mean size) in ωB97M-V, 0.85 (25%) in ωB97M(2) and 0.32 (9.4%) in CCSD(T). On the 3 that burn ligands, the mean absolute error was 1.68 eV (2.7% of the mean size) in ωB97M-V, 1.68 (2.7%) in ωB97M(2) and 0.32 (2.1%) in CCSD(T) (on the 1 that gave a value). No scored case had Rh or Ir. The double hybrid ωB97M(2) can break down on Ni and Co complexes: it gives 4.0 eV for Ni(CO)4 → Ni + 4 CO, over twice CCSD(T)'s 1.9. No scored case had Co.", "enthalpy_at_25_°C_eV": {"ωB97M-V": 19.26, "ωB97M(2)": 18.24}}}, "doses": [{"dose": "Co(iPr-amd)2", "sum": "Co(iPr-amd)2(g) → Co(s) + 4 HCN(g) + 15 H2(g) + 12 C*", "steps": [{"step": "Co(iPr-amd)2(g) → Co(iPr-amd)2*", "rev-vdW-DF2": [-3.02, 0.0, 3.6, 3.6, 3.6], "r²SCAN+rVV10": [-3.11, 0.0, 3.6, 3.6, 3.6], "optB88-vdW": [-3.23, 0.0, 3.6, 3.6, 3.6], "RPBE": [1.28, 1.28, -18.5, -16.0, -14.3]}, {"step": "Co(iPr-amd)2* → Co(iPr-amd)* + iPr-amd*", "note": "Its top is the highest of several saddles.", "rev-vdW-DF2": [-0.56, 0.71, 5.1, 6.4, 7.3], "r²SCAN+rVV10": [-0.61, 0.5, 7.5, 8.3, 8.9], "optB88-vdW": [-0.42, 0.79, 4.3, 5.7, 6.7], "RPBE": [-0.76, 1.03, 1.7, 3.6, 4.9], "bonds_at_the_saddle": "Co–N 2.87 Å", "log10_prefactor": 12.7}, {"step": "Co(iPr-amd)* → Co* + iPr-amd*", "rev-vdW-DF2": [0.1, 0.55, 6.9, 7.9, 8.6], "r²SCAN+rVV10": [0.1, 0.55, 6.8, 7.8, 8.5], "optB88-vdW": [0.12, 0.57, 6.7, 7.7, 8.4], "RPBE": [0.16, 0.85, 3.7, 5.3, 6.4], "bonds_at_the_saddle": "Co–N 2.61 Å", "log10_prefactor": 12.7}, {"step": "iPr-amd* → CH3CH(CH2)NC(CH3)NCH(CH3)CH3* + H*", "times": "2", "rev-vdW-DF2": [-0.18, 0.77, 5.5, 6.6, 7.4], "r²SCAN+rVV10": [-0.29, 0.87, 4.4, 5.7, 6.7], "optB88-vdW": [0.01, 0.94, 3.7, 5.1, 6.2], "RPBE": [0.35, 1.31, -0.3, 1.9, 3.4], "bonds_at_the_saddle": "C–H 1.58 Å", "log10_prefactor": 13.4}, {"step": "CH3CH(CH2)NC(CH3)NCH(CH3)CH3* → CH3CH(CH)NC(CH3)NCH(CH3)CH3* + H*", "times": "2", "rev-vdW-DF2": [-0.08, 0.54, 8.9, 9.7, 10.3], "r²SCAN+rVV10": [0.06, 0.83, 5.8, 7.2, 8.1], "optB88-vdW": [-0.08, 0.58, 8.4, 9.3, 10.0], "RPBE": [-0.18, 0.65, 7.7, 8.7, 9.5], "bonds_at_the_saddle": "C–H 1.70 Å", "log10_prefactor": 14.5}, {"step": "CH3CH(CH)NC(CH3)NCH(CH3)CH3* → CH3CH(CH)NC(CH3)NCH(CH2)CH3* + H*", "times": "2", "rev-vdW-DF2": [-0.06, 0.74, 6.5, 7.6, 8.4], "r²SCAN+rVV10": [-0.07, 0.92, 4.6, 6.0, 7.0], "optB88-vdW": [0.13, 0.82, 5.6, 6.9, 7.8], "RPBE": [0.39, 0.95, 4.2, 5.7, 6.8], "bonds_at_the_saddle": "C–H 1.57 Å", "log10_prefactor": 14.1}, {"step": "CH3CH(CH)NC(CH3)NCH(CH2)CH3* → CH3CH(CH)NC(CH3)NCH(CH)CH3* + H*", "times": "2", "rev-vdW-DF2": [-0.2, 0.56, 8.6, 9.4, 10.0], "r²SCAN+rVV10": [-0.4, 0.76, 6.4, 7.6, 8.5], "optB88-vdW": [-0.17, 0.52, 8.9, 9.7, 10.3], "RPBE": [-0.14, 0.48, 9.4, 10.1, 10.6], "bonds_at_the_saddle": "C–H 1.68 Å", "log10_prefactor": 14.3}, {"step": "CH3CH(CH)NC(CH3)NCH(CH)CH3* → CH3CH(C)NC(CH3)NCH(CH)CH3* + H*", "times": "2", "rev-vdW-DF2": [-0.09, 0.48, 9.0, 9.8, 10.3], "r²SCAN+rVV10": [0.47, 0.93, 4.2, 5.8, 6.9], "optB88-vdW": [-0.09, 0.5, 8.8, 9.6, 10.2], "RPBE": [-0.13, 0.51, 8.7, 9.5, 10.1], "bonds_at_the_saddle": "C–H 1.59 Å", "log10_prefactor": 14.0}, {"step": "CH3CH(C)NC(CH3)NCH(CH)CH3* → CH3CH(CH)NC(CH3)N* + CH3CHC*", "times": "2", "rev-vdW-DF2": [-0.54, 0.58, 7.8, 8.8, 9.5], "r²SCAN+rVV10": [-0.9, 0.26, 11.3, 11.6, 11.9], "optB88-vdW": [-0.5, 0.62, 7.4, 8.4, 9.2], "RPBE": [-0.53, 0.82, 5.2, 6.7, 7.7], "bonds_at_the_saddle": "C–N 2.01 Å", "log10_prefactor": 13.9}, {"step": "CH3CH(CH)NC(CH3)N* → CH3CH(C)NC(CH3)N* + H*", "times": "2", "rev-vdW-DF2": [-0.21, 0.53, 8.7, 9.5, 10.1], "r²SCAN+rVV10": [0.38, 0.8, 5.9, 7.2, 8.1], "optB88-vdW": [-0.24, 0.57, 8.3, 9.2, 9.8], "RPBE": [-0.41, 0.62, 7.7, 8.7, 9.4], "bonds_at_the_saddle": "C–H 1.69 Å", "log10_prefactor": 14.2}, {"step": "CH3CH(C)NC(CH3)N* → CH3C(N)N* + CH3CHC*", "times": "2", "rev-vdW-DF2": [-0.18, 0.75, 6.0, 7.3, 8.2], "r²SCAN+rVV10": [-0.38, 0.47, 8.9, 9.7, 10.2], "optB88-vdW": [-0.1, 0.81, 5.3, 6.7, 7.7], "RPBE": [0.06, 1.08, 2.4, 4.3, 5.7], "bonds_at_the_saddle": "C–N 2.04 Å", "log10_prefactor": 13.8}, {"step": "CH3C(N)N* → CH3CN* + N*", "times": "2", "rev-vdW-DF2": [-0.34, 0.81, 5.2, 6.7, 7.7], "r²SCAN+rVV10": [-0.01, 1.06, 2.5, 4.4, 5.8], "optB88-vdW": [-0.33, 0.78, 5.4, 6.8, 7.8], "RPBE": [-0.22, 0.84, 4.9, 6.4, 7.5], "bonds_at_the_saddle": "C–N 1.96 Å", "log10_prefactor": 13.7}, {"step": "CH3CHC* → CH2CHC* + H*", "times": "4", "rev-vdW-DF2": [-0.06, 0.84, 5.1, 6.4, 7.4], "r²SCAN+rVV10": [-0.16, 0.99, 3.6, 5.1, 6.3], "optB88-vdW": [0.1, 0.95, 4.1, 5.5, 6.6], "RPBE": [0.33, 1.13, 2.0, 3.9, 5.2], "bonds_at_the_saddle": "C–H 1.57 Å", "log10_prefactor": 13.9}, {"step": "CH2CHC* → CHCHC* + H*", "times": "4", "rev-vdW-DF2": [-0.05, 0.45, 9.6, 10.2, 10.7], "r²SCAN+rVV10": [0.1, 0.67, 7.3, 8.3, 9.1], "optB88-vdW": [-0.01, 0.5, 9.0, 9.8, 10.3], "RPBE": [0.05, 0.56, 8.4, 9.3, 9.9], "bonds_at_the_saddle": "C–H 1.66 Å", "log10_prefactor": 14.2}, {"step": "CH3CN* → CH2CN* + H*", "times": "2", "rev-vdW-DF2": [0.39, 0.87, 5.1, 6.4, 7.4], "r²SCAN+rVV10": [0.44, 1.07, 2.9, 4.7, 5.9], "optB88-vdW": [0.45, 0.96, 4.0, 5.6, 6.7], "RPBE": [0.56, 1.07, 2.9, 4.6, 5.9], "bonds_at_the_saddle": "C–H 1.60 Å", "log10_prefactor": 14.0}, {"step": "CH2CN* → CHCN* + H*", "times": "2", "rev-vdW-DF2": [0.15, 0.84, 5.3, 6.6, 7.6], "r²SCAN+rVV10": [0.02, 0.94, 4.2, 5.8, 6.8], "optB88-vdW": [0.22, 0.9, 4.6, 6.1, 7.1], "RPBE": [0.3, 0.96, 4.0, 5.6, 6.7], "bonds_at_the_saddle": "C–H 1.59 Å", "log10_prefactor": 14.0}, {"step": "CHCHC* → CHC* + CH*", "times": "4", "rev-vdW-DF2": [-0.07, 0.83, 4.9, 6.4, 7.4], "r²SCAN+rVV10": [-0.01, 0.93, 3.8, 5.5, 6.6], "optB88-vdW": [-0.05, 0.88, 4.4, 5.9, 7.1], "RPBE": [-0.01, 0.91, 4.1, 5.7, 6.8], "bonds_at_the_saddle": "C–C 2.00 Å", "log10_prefactor": 13.7}, {"step": "CHCN* → CN* + CH*", "times": "2", "rev-vdW-DF2": [-0.37, 0.61, 6.1, 7.2, 8.0], "r²SCAN+rVV10": [-0.04, 0.8, 4.1, 5.6, 6.6], "optB88-vdW": [-0.41, 0.58, 6.4, 7.5, 8.2], "RPBE": [-0.31, 0.67, 5.5, 6.7, 7.6], "bonds_at_the_saddle": "C–C 2.24 Å", "log10_prefactor": 12.6}, {"step": "CHC* → CH* + C*", "times": "4", "rev-vdW-DF2": [0.49, 1.36, -1.0, 1.4, 3.2], "r²SCAN+rVV10": [1.23, 1.84, -6.2, -2.9, -0.5], "optB88-vdW": [0.47, 1.36, -1.1, 1.3, 3.1], "RPBE": [0.66, 1.48, -2.4, 0.3, 2.2], "bonds_at_the_saddle": "C–C 1.91 Å", "log10_prefactor": 13.3}, {"step": "CH* → C* + H*", "times": "8", "rev-vdW-DF2": [0.28, 1.03, 3.3, 5.1, 6.3], "r²SCAN+rVV10": [0.4, 1.22, 1.3, 3.4, 4.9], "optB88-vdW": [0.33, 1.09, 2.7, 4.5, 5.9], "RPBE": [0.44, 1.2, 1.6, 3.6, 5.1], "bonds_at_the_saddle": "C–H 1.66 Å", "log10_prefactor": 14.2}, {"step": "CN* + H* → HCN*", "times": "2", "rev-vdW-DF2": [-0.03, 0.89, 4.2, 5.9, 7.0], "r²SCAN+rVV10": [0.04, 1.07, 2.4, 4.3, 5.7], "optB88-vdW": [-0.03, 0.91, 4.0, 5.7, 6.9], "RPBE": [-0.04, 0.91, 4.0, 5.7, 6.9], "bonds_at_the_saddle": "C–H 1.60 Å", "log10_prefactor": 13.7}, {"step": "CH* + N* → HCN*", "times": "2", "rev-vdW-DF2": [0.03, 1.24, -0.1, 2.2, 3.9], "r²SCAN+rVV10": [-0.79, 0.91, 3.4, 5.1, 6.3], "optB88-vdW": [0.06, 1.26, -0.3, 2.0, 3.7], "RPBE": [-0.16, 1.16, 0.8, 3.0, 4.5], "bonds_at_the_saddle": "C–N 1.89 Å", "log10_prefactor": 13.1}, {"step": "HCN* → HCN(g)", "times": "4", "rev-vdW-DF2": [1.91, 1.91, -3.1, 0.4, 2.8], "r²SCAN+rVV10": [2.08, 2.08, -4.9, -1.1, 1.5], "optB88-vdW": [1.76, 1.76, -1.4, 1.7, 3.9], "RPBE": [1.01, 1.01, 6.5, 8.3, 9.5], "log10_prefactor": 17.2}, {"step": "2 H* → H2*, with no saddle by assumption", "times": "15", "note": "Many starts of H2* fell apart as they relaxed on the learned potential PET-MAD, so the simulation lets it split and rejoin with no saddle, beside any path that has one. DFT didn't test that.", "reaction_energy_eV": {"rev-vdW-DF2": 0.81, "r²SCAN+rVV10": 0.94, "optB88-vdW": 0.78, "RPBE": 0.78}}, {"step": "H2* → H2(g)", "times": "15", "rev-vdW-DF2": [0.29, 0.29, 11.6, 12.0, 12.3], "r²SCAN+rVV10": [0.34, 0.34, 11.0, 11.6, 11.9], "optB88-vdW": [0.22, 0.22, 12.4, 12.7, 12.9], "RPBE": [0.02, 0.02, 13.0, 13.1, 13.1], "log10_prefactor": 14.6}, {"step": "Co* → Co(s)", "reaction_energy_eV": {"rev-vdW-DF2": -1.03, "r²SCAN+rVV10": -0.95, "optB88-vdW": -0.98, "RPBE": -0.94}}]}, {"dose": "H2O", "sum": "24 H2O(g) + 12 C* → 12 CO2(g) + 24 H2(g)", "steps": [{"step": "H2O(g) → H2O*", "times": "24", "rev-vdW-DF2": [-0.44, 0.0, 5.3, 5.2, 5.2], "r²SCAN+rVV10": [-0.55, 0.0, 5.3, 5.2, 5.2], "optB88-vdW": [-0.45, 0.0, 5.3, 5.2, 5.2], "RPBE": [-0.05, 0.0, 3.3, 3.5, 3.6]}, {"step": "CO2* → CO2(g)", "times": "12", "rev-vdW-DF2": [0.16, 0.16, 12.5, 12.6, 12.7], "r²SCAN+rVV10": [0.23, 0.23, 11.7, 12.0, 12.1], "optB88-vdW": [0.21, 0.21, 11.9, 12.1, 12.3], "RPBE": [-0.07, 0.0, 13.0, 13.1, 13.1], "log10_prefactor": 14.0}, {"step": "H2* → H2(g)", "times": "24", "values": "as above"}, {"step": "H2O* + O* → 2 OH*", "times": "24", "rev-vdW-DF2": [-0.37, 0.29, 10.0, 10.3, 10.6], "r²SCAN+rVV10": [-0.84, 0.11, 11.9, 11.9, 11.9], "optB88-vdW": [-0.37, 0.28, 10.1, 10.4, 10.6], "RPBE": [-0.16, 0.4, 8.8, 9.4, 9.7], "bonds_at_the_saddle": "O–H 1.42 Å, H–O 1.09 Å", "log10_prefactor": 12.9}, {"step": "OH* → H* + O*", "times": "48", "rev-vdW-DF2": [-0.31, 1.0, 4.2, 5.7, 6.8], "r²SCAN+rVV10": [-0.12, 1.14, 2.7, 4.5, 5.8], "optB88-vdW": [-0.29, 1.06, 3.6, 5.2, 6.4], "RPBE": [-0.24, 1.03, 3.9, 5.5, 6.6], "bonds_at_the_saddle": "O–H 1.31 Å", "log10_prefactor": 14.6}, {"step": "C* + O* → CO*", "times": "12", "rev-vdW-DF2": [-0.54, 1.74, -5.0, -1.8, 0.5], "r²SCAN+rVV10": [-0.79, 1.6, -3.5, -0.6, 1.5], "optB88-vdW": [-0.55, 1.76, -5.2, -1.9, 0.4], "RPBE": [-0.97, 1.66, -4.1, -1.0, 1.1], "bonds_at_the_saddle": "C–O 1.80 Å", "log10_prefactor": 13.5}, {"step": "CO* + O* → CO2*", "times": "12", "rev-vdW-DF2": [1.2, 1.43, -2.2, 0.5, 2.4], "r²SCAN+rVV10": [1.07, 1.16, 0.7, 2.8, 4.4], "optB88-vdW": [1.15, 1.41, -2.0, 0.6, 2.5], "RPBE": [0.49, 1.3, -0.8, 1.6, 3.3], "bonds_at_the_saddle": "O–C 1.59 Å", "log10_prefactor": 13.0}, {"step": "2 H* → H2*, with no saddle by assumption", "times": "24", "values": "as above"}]}]}, "competing_reactions": {"fastest_steps_of_each_reactant_and_ligand": {"Co(iPr-amd)2*": [{"step": "Co(iPr-amd)2* → Co(iPr-amd)* + iPr-amd*", "values": "as above"}, {"step": "Co(iPr-amd)2* + H* → Co(iPr-amd)* + HiPr-amd*", "note": "Its top is the highest of several saddles.", "rev-vdW-DF2": [-0.19, 0.98, 4.2, 6.0, 7.2], "r²SCAN+rVV10": [0.05, 1.07, 3.2, 5.2, 6.5], "optB88-vdW": [-0.04, 0.98, 4.2, 6.0, 7.2], "RPBE": [-0.2, 0.74, 6.7, 8.0, 9.0], "bonds_at_the_saddle": "Co–N 3.71 Å, N–H 1.45 Å", "log10_prefactor": 14.6}, {"step": "Co(iPr-amd)2* → Co(CH3CH(CH2)NC(CH3)NCH(CH3)CH3)(iPr-amd)* + H*", "rev-vdW-DF2": [-0.93, 0.87, 2.9, 4.3, 5.2], "r²SCAN+rVV10": [-0.93, 1.16, -0.2, 1.7, 3.1], "optB88-vdW": [-0.76, 1.03, 1.1, 2.8, 4.0], "RPBE": [-0.38, 1.54, -4.3, -1.6, 0.2], "bonds_at_the_saddle": "C–H 1.52 Å", "log10_prefactor": 11.9}, {"step": "Co(iPr-amd)2* → Co(iPr-amd)2(g)", "rev-vdW-DF2": [3.02, 3.02, -10.8, -5.1, -1.2], "r²SCAN+rVV10": [3.11, 3.11, -11.7, -5.9, -1.8], "optB88-vdW": [3.23, 3.23, -12.9, -6.9, -2.7], "RPBE": [-1.28, 0.0, 13.0, 13.1, 13.1], "log10_prefactor": 21.4}], "H2O*": [{"step": "H2O* → H2O(g)", "rev-vdW-DF2": [0.44, 0.44, 10.8, 11.4, 11.8], "r²SCAN+rVV10": [0.55, 0.55, 9.6, 10.4, 11.0], "optB88-vdW": [0.45, 0.45, 10.7, 11.3, 11.7], "RPBE": [0.05, 0.05, 13.0, 13.1, 13.1], "log10_prefactor": 15.3}, {"step": "H2O* + O* → 2 OH*", "values": "as above"}, {"step": "iPr-amd* + H2O* → HiPr-amd* + OH*", "rev-vdW-DF2": [-0.31, 0.35, 8.3, 8.7, 9.0], "r²SCAN+rVV10": [-0.29, 0.31, 8.7, 9.1, 9.3], "optB88-vdW": [-0.28, 0.34, 8.4, 8.8, 9.1], "RPBE": [0.16, 0.55, 6.1, 7.0, 7.5], "bonds_at_the_saddle": "O–H 1.10 Å, N–H 1.45 Å", "log10_prefactor": 11.8}], "iPr-amd*": [{"step": "iPr-amd* + H2O* → HiPr-amd* + OH*", "values": "as above"}, {"step": "iPr-amd* → CH3CH(CH2)NC(CH3)NCH(CH3)CH3* + H*", "values": "as above"}]}, "the_precursor_alone": {"about": "One dose and purge of the precursor on the clean face at 400 °C, in rev-vdW-DF2's simulation.", "gases_given_off_less_taken_up_per_nm2": {"H2(g)": 14, "HCN(g)": 3.7, "Co(iPr-amd)2(g)": -0.97, "CH3CN(g)": 0.11, "HiPr-amd(g)": 0.014}, "left_on_each_nm2": {"C*": 11, "C2*": 0.18, "CN*": 0.071}, "one_of_its_routes": "Co(iPr-amd)2(g) → Co(s) + 4 HCN(g) + 15 H2(g) + 12 C*", "steps": [{"step": "Co(iPr-amd)2(g) → Co(iPr-amd)2*", "values": "as above"}, {"step": "Co(iPr-amd)2* → Co(iPr-amd)* + iPr-amd*", "values": "as above"}, {"step": "Co(iPr-amd)* → Co* + iPr-amd*", "values": "as above"}, {"step": "iPr-amd* → CH3CH(CH2)NC(CH3)NCH(CH3)CH3* + H*", "times": "2", "values": "as above"}, {"step": "CH3CH(CH2)NC(CH3)NCH(CH3)CH3* → CH3CH(CH)NC(CH3)NCH(CH3)CH3* + H*", "times": "2", "values": "as above"}, {"step": "CH3CH(CH)NC(CH3)NCH(CH3)CH3* → CH3CH(CH)NC(CH3)NCH(CH2)CH3* + H*", "times": "2", "values": "as above"}, {"step": "CH3CH(CH)NC(CH3)NCH(CH2)CH3* → CH3CH(CH)NC(CH3)NCH(CH)CH3* + H*", "times": "2", "values": "as above"}, {"step": "CH3CH(CH)NC(CH3)NCH(CH)CH3* → CH3CH(C)NC(CH3)NCH(CH)CH3* + H*", "times": "2", "values": "as above"}, {"step": "CH3CH(C)NC(CH3)NCH(CH)CH3* → CH3CH(CH)NC(CH3)N* + CH3CHC*", "times": "2", "values": "as above"}, {"step": "CH3CH(CH)NC(CH3)N* → CH3CH(C)NC(CH3)N* + H*", "times": "2", "values": "as above"}, {"step": "CH3CH(C)NC(CH3)N* → CH3C(N)N* + CH3CHC*", "times": "2", "values": "as above"}, {"step": "CH3C(N)N* → CH3CN* + N*", "times": "2", "values": "as above"}, {"step": "CH3CHC* → CH2CHC* + H*", "times": "4", "values": "as above"}, {"step": "CH2CHC* → CHCHC* + H*", "times": "4", "values": "as above"}, {"step": "CH3CN* → CH2CN* + H*", "times": "2", "values": "as above"}, {"step": "CH2CN* → CHCN* + H*", "times": "2", "values": "as above"}, {"step": "CHCHC* → CHC* + CH*", "times": "4", "values": "as above"}, {"step": "CHCN* → CN* + CH*", "times": "2", "values": "as above"}, {"step": "CHC* → CH* + C*", "times": "4", "values": "as above"}, {"step": "CH* → C* + H*", "times": "8", "values": "as above"}, {"step": "CN* + H* → HCN*", "times": "2", "values": "as above"}, {"step": "CH* + N* → HCN*", "times": "2", "values": "as above"}, {"step": "HCN* → HCN(g)", "times": "4", "values": "as above"}, {"step": "2 H* → H2*, with no saddle by assumption", "times": "15", "values": "as above"}, {"step": "H2* → H2(g)", "times": "15", "values": "as above"}, {"step": "Co* → Co(s)", "values": "as above"}]}, "by_thermodynamics": {"about": "Each reactant's most favourable overall reaction by itself or with the film, whatever its rate, among the calculated solids and this network's gases, by rev-vdW-DF2's free energy at 300 °C.", "Co(iPr-amd)2": {"reaction": "Co(iPr-amd)2(g) → Co(s) + 15/2 C(s) + 2 N2(g) + 17/2 CH4(g)", "electronic energy, and free energy at 200, 300 and 400 °C with each gas at 1 bar, in eV": {"rev-vdW-DF2": [-4.5, -11.55, -12.83, -14.09], "r²SCAN+rVV10": [-3.9, -10.94, -12.23, -13.49], "optB88-vdW": [-4.57, -11.61, -12.9, -14.16], "RPBE": [-5.61, -12.66, -13.94, -15.2]}, "agreement": "The functionals agree on the sign at 300 °C, where they differ by up to 1.71 eV, or 13% of its mean size."}, "H2O": "none"}, "decomposition_in_the_gas": {"method": "Single points in Gaussian bases in our DFT code, on PBE0-D3(BJ) structures, for the single steps that a search with the learned potential OrbMol-v2 found likeliest. Saddles have transition-state theory's rates, and bonds that break without one a ceiling, from rejoining at every collision. The rates are for 10 Pa of the vapour in 100 Pa of N2, and are forward ones alone, so less is lost where the products rejoin. Surfaces, chains and routes of several steps aren't counted, and can be far faster. Against 5 measured rates of silanes' and aluminium alkyls' eliminations at high pressure, the rates were off by a mean factor of 18.1 in ωB97M-V, 19.8 in PBE0-D3(BJ) and 86.0 in r²SCAN-D4. As free-energy barriers, in ωB97M-V, 8 differences between them of over 0.2 eV (0.68 on average) were 29% off, and 100% had the right sign. So ωB97M-V missed our pass mark (tenfold, with differences under 50% off and 85% right in sign). No transition metal's rate was checked, nor the slowing at low pressure. These rates aren't in the simulation.", "Co(iPr-amd)2": {"fastest_at_400_°C": "Co(iPr-amd)2 → CoH(iPr-amd) + CH3CH(CH3)NC(CH3)NC(CH3)CH3", "log10 of the calculated channels' forward rate per second at 200, 300 and 400 °C": {"ωB97M-V": [-5.5, -2.3, 0.0], "PBE0-D3(BJ)": [-6.2, -1.9, 0.3], "r²SCAN-D4": [-5.7, -0.9, 1.3], "ωB97M(2)": [-6.5, -2.5, -0.1]}}, "H2O": {"fastest_at_400_°C": "H2O → OH + H", "log10 of a ceiling on the calculated channels' forward rate per second at 200, 300 and 400 °C": {"ωB97M-V": [-45.4, -36.0, -29.4], "PBE0-D3(BJ)": [-44.1, -35.0, -28.5], "r²SCAN-D4": [-44.1, -34.9, -28.5], "ωB97M(2)": [-45.7, -36.3, -29.6], "CCSD(T)": [-45.7, -36.3, -29.6]}}}}, "simulated_growth": {"about": "Simulated every 25 °C. Growth is the metal's atoms a nm² in the last cycle, and counts from 0.15. It's unlimited, as in chemical vapour deposition, if it's over 30 or if a dose of the precursor by itself still deposits over a quarter as much after 200 to 1,900 s of it, on the shared steps, which lack any traps or routes that this cycle's add. That deposit may then still be changing, by tenfold or more. What one reactant deposits otherwise is named at about that share, and etching is a net loss of the metal. Such rates assume an endless supply of gas. Self-limited growth needn't be saturated, since the cycle may clear the residues that stop a reactant by itself. A window is where growth is self-limited, the metal's share of the deposit is within 9 at.% of the film's, the precursor doesn't go on depositing with its residues, and no foreign solid is named. One is named only if it's favoured at the end of every dose (in unlimited growth, of the precursor's), among the elements and the incomplete set of compounds, nearly all binary, that were calculated. The face also has to hold over one atom a nm² of each of its foreign elements, even if only in whole ligands, so a solid may be favoured within a window too. Of several, the one that gains most for each of its atoms is named, though another may be more stable. Wherever growth passed those tests as self-limited, up to five cycles were also run with the precursor's dose 100 times as long, and likewise with that of any co-reactant with Al or Zn. The precursor's part of a deposit is its metal, and that co-reactant's is all the rest. Unless that part was then under 4.5 atoms a nm², or under 7.5 times the usual growth, whole runs followed with the dose 10 and 100 times as long, and one that swings gives its mean. A rise from one length to the next is steep if each usual dose's length adds over 0.15 atoms a nm², and over a quarter of the usual growth. Growth doesn't count as self-limited where that part passes 45 atoms a nm² (80 for the precursor on a metal, with a co-reactant of Si or B, or with one of Al or Zn where the precursor alone deposits under 0.15) with or after a steep rise, even if it then levels off. Where the hundredfold dose gave under 45, but over 13.5 and over 22.5 times the usual growth, a dose 1,000 times as long was run too, which counts only if its own rise is steep. All those runs start from the clean face, which a longer dose can poison sooner, so a rise can be missed. The amounts are given up to 400 °C, and not for the further runs. All four functionals put every checked deposition from a halide, a carbonyl or RuO4 too far uphill, by about half of its enthalpy's mean size, so a lack of growth, or etching, may be false even where they agree.", "doubt": "With no Hubbard U, rev-vdW-DF2 forms CoO from its elements with a static energy of -1.58 eV, 32% less in size than r²SCAN+rVV10's -2.33, so it may miss an oxide. As the precursor lands, a ligand already lets go of much of its hold on the metal, so its binding includes that, and its first barriers aren't those of the whole molecule. Whether a search finds such a form is partly chance, and can make similar precursors' binding differ by over 2 eV. The precursor's carbon has no sink in the model's main runs, so any that stays shuts the face, and limits the growth by assumption. A lack of deposition by the precursor alone, or a window's upper end, is therefore no sign that it's stable. In the other limit, if its carbon can also become graphite with no barrier, which may be too easy, the precursor alone first goes on depositing at 375 °C in rev-vdW-DF2. Only bare C atoms and chains become graphite, so any other fragments can jam the face, and delay that by over 100 K. Each functional takes free Co(iPr-amd)2 at its own lowest spin, with 1 unpaired electron in rev-vdW-DF2, but 3 in r²SCAN+rVV10 and 3 in RPBE. On the face they all began from rev-vdW-DF2's spin, so one that favours another may bind it too weakly, by up to several tenths of an eV. Near or below the simulated amounts of C*, DFT's layers rebuild the face or react, so their saturation is unsure, and a real face may go on reacting. Whether rev-vdW-DF2 has a window rests on which adsorbates are assumed to crowd each other.", "rev-vdW-DF2": {"outcomes": {"50 to 175 °C": "no growth of Co, with solid C favoured", "200 to 325 °C": "no growth of Co, with solid Co3O4 favoured", "350 to 650 °C": "self-limited growth"}, "°C": [100, 150, 200, 250, 300, 350, 400], "Co in a cycle": [0, 0, 0, 0, 0.023, 0.94, 1.4], "Co from the precursor alone, with no sink for its carbon": [0, 0, 0, 0, 0, 0, 0], "Co from the precursor alone, if its residues can form solids, and its carbon graphite, with no barrier": [0.0096, 0, 0, 0, 0.016, 0.1, 0.6], "earlier_cycles_that_did_grow_where_the_last_doesn't,_if_ten_or_more": {"325 °C": 11}, "C left in broken ligands by its first dose": [10, 9.6, 8.4, 8.7, 10, 12], "at_325_°C_where_the_cycles_give_no_growth": {"left_on_each_nm2": {"O*": 12, "N*": 4.7}, "most_limiting_step": "2 N* → N2*, in the dose and purge of Co(iPr-amd)2. Its barrier on the bare face is 2.22 eV. Made ten times faster both ways, it raises the growth a few cycles later from 0.05 to 0.2, the most of 40 tried that pile up no residue. Over the last 20 of 200 more cycles the mean growth is 0.2 with that haste, and 0.05 without."}}, "r²SCAN+rVV10": {"outcomes": {"50 to 225 °C": "no growth of Co, with solid C favoured", "250 to 275 °C": "self-limited growth, with solid C favoured", "300 °C": "self-limited growth, with solid Co3O4 favoured", "325 to 650 °C": "self-limited growth"}, "°C": [100, 150, 200, 250, 300, 350, 400], "Co in a cycle": [0, 0, 0.028, 0.29, 1.1, 1.0, 0.98], "Co from the precursor alone, with no sink for its carbon": [0, 0, 0, 0, 0, 0, 0], "Co from the precursor alone, if its residues can form solids, and its carbon graphite, with no barrier": [0, 0.03, 0.31, 2.1, 6.9, 28, 120], "C left in broken ligands by its first dose": [10, 8.7, 6.2, 7.0, 8.8, 9.4, 9.5], "at_225_°C_where_the_cycles_give_no_growth": {"left_on_each_nm2": {"O*": 7.0, "CHC*": 1.5, "C2*": 1.0, "C2H2*": 0.84}, "most_limiting_step": "C2* + O* → CCO*, in the dose and purge of H2O. Its barrier on the bare face is 2.09 eV. Made ten times faster both ways, it raises the growth a few cycles later from 0.11 to 0.21, the most of 35 tried that pile up no residue. Over the last 20 of 200 more cycles the mean growth is 0.21 with that haste, and 0.11 without."}}, "optB88-vdW": {"outcomes": {"50 to 200 °C": "no growth of Co, with solid C favoured", "225 to 325 °C": "no growth of Co, with solid Co3O4 favoured", "350 to 650 °C": "self-limited growth"}, "°C": [100, 150, 200, 250, 300, 350, 400], "Co in a cycle": [0, 0, 0.03, 0, 0.047, 1.3, 1.6], "Co from the precursor alone, with no sink for its carbon": [0, 0, 0, 0, 0, 0, 0], "Co from the precursor alone, if its residues can form solids, and its carbon graphite, with no barrier": [0.018, 0.026, 0.0083, 0, 0.018, 0.12, 0.72], "still_changing_in_the_last_cycle": "200 °C", "earlier_cycles_that_did_grow_where_the_last_doesn't,_if_ten_or_more": {"325 °C": 23}, "C left in broken ligands by its first dose": [10, 9.6, 9.4, 9.1, 8.8, 10, 12], "at_325_°C_where_the_cycles_give_no_growth": {"left_on_each_nm2": {"O*": 12, "N*": 4.7, "NO*": 0.07}, "most_limiting_step": "2 N* → N2*, in the dose and purge of Co(iPr-amd)2. Its barrier on the bare face is 2.23 eV. Made ten times faster both ways, it raises the growth a few cycles later from 0.067 to 0.27, the most of 41 tried that pile up no residue. Over the last 20 of 200 more cycles the mean growth is 0.28 with that haste, and 0.067 without."}}, "RPBE": {"outcomes": {"50 to 300 °C": "no growth of Co", "325 to 500 °C": "no growth of Co, with solid Co3O4 favoured", "525 to 650 °C": "no growth of Co"}, "°C": [100, 150, 200, 250, 300, 350, 400], "Co in a cycle": [0, 0, 0, 0, 0, 0, 0], "Co from the precursor alone, with no sink for its carbon": [0, 0, 0, 0, 0, 0, 0], "Co from the precursor alone, if its residues can form solids, and its carbon graphite, with no barrier": [0, 0, 0, 0, 0, 0, 0], "C left in broken ligands by its first dose": [0, 0, 0, 0, 0, 0, 0], "at_400_°C_where_the_cycles_give_no_growth": {"left_on_each_nm2": {"O*": 9.4}}}, "rev-vdW-DF2, if every adsorbate crowds every other": {"50 to 200 °C": "no growth of Co, with solid C favoured", "225 to 650 °C": "no growth of Co, with solid Co3O4 favoured"}}, "one_simulated_cycle": {"about": "Cycle 9 of rev-vdW-DF2's simulation at 375 °C, on each nm². Only the largest amounts are given.", "doses": [{"dose": "Co(iPr-amd)2", "gases_given_off_less_taken_up": {"H2(g)": 18, "HCN(g)": 4.7, "CO2(g)": 3.3, "Co(iPr-amd)2(g)": -1.2, "CO(g)": 1.1, "H2O(g)": 0.3, "CH3CN(g)": 0.11}, "left_after_its_purge": {"C*": 8.9, "O*": 3.9, "CN*": 0.35, "C2*": 0.34, "N*": 0.17}}, {"dose": "H2O", "gases_given_off_less_taken_up": {"H2O(g)": -27, "H2(g)": 27, "CO2(g)": 9.5, "CO(g)": 0.41, "HCN(g)": 0.016}, "left_after_its_purge": {"O*": 12, "N*": 0.43, "CN*": 0.071}}]}, "simulated_window_up_to_400_°C": {"rev-vdW-DF2": "350 to 400 °C", "r²SCAN+rVV10": "325 to 400 °C", "optB88-vdW": "350 to 400 °C", "RPBE": "none", "agreement": "The functionals disagree on whether there is one.", "rev-vdW-DF2, if every adsorbate crowds every other": "none", "rev-vdW-DF2, if the steps whose tops weren't found have no barrier": "350 to 400 °C", "what the precursor's own deposition leaves of each window if its carbon can also become graphite with no barrier": {"rev-vdW-DF2": "350 to 375 °C", "r²SCAN+rVV10": "none", "optB88-vdW": "350 to 375 °C"}, "caveat": "Within rev-vdW-DF2's window, a long dose of the precursor by itself favours solid C. It might go on decomposing on that solid, which the model can't show, so a real window may end far lower.", "solids_within_a_cycle": "At 375 °C rev-vdW-DF2 favours solid C after Co(iPr-amd)2, by 0.70 eV an atom; and Co3O4 after H2O, by 0.30 eV an atom. The model keeps such atoms on top, for another dose to remove, so a real film may be less pure, or that solid.", "self-limited growth, without the window's other conditions": {"rev-vdW-DF2": "350 to 400 °C", "r²SCAN+rVV10": "250 to 400 °C", "optB88-vdW": "350 to 400 °C", "RPBE": "none"}}}